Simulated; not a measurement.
{"material": "Ta₂C on SiGe(110)", "family": "metallic compounds on silicon and germanium", "design": {"semiconductor": "SiGe", "face": "(110)", "contact": "Ta2C"}, "name": "Ta₂C on SiGe(110)", "semiconductor": "SiGe", "semiconductor_face": "(110)", "contact": "Ta2C", "contact_structure": "relaxed from COD 8101059", "contact_space_group": "P-3m1", "spin": "none, so any magnetic order is left out", "terminating_element": null, "segregated_element": null, "method": "Periodic cells of alternating semiconductor and contact, each with two interfaces and its own orientation of the contact, which takes the strain. The learned potential PET-MAD chose each cell's endings and arrangement. Our DFT code then relaxed all but the semiconductor's middle in r²SCAN (PAW, 480 eV). A barrier joins r²SCAN's Fermi level to the bulk's HSE06 band edges through the electrostatic potential in that middle, with spin–orbit coupling in the valence edge. It and the interface energy are means of the cell's two interfaces. The interface energy is against the bulk semiconductor and the strained contact, whose strain energy is the learned potential's, at the chemical potentials given, which are in the middle of any range that is left free, and against the pure element for any added atoms. That with no reservoir has each cell at the potentials that favour it least, of those that the two crystals allow. A relaxation has settled once its forces are under 0.12 eV/Å and the next step promises under 0.03 eV, or once they are under 0.35 eV/Å and two steps have gained under 0.03 eV.", "check_against_measurements": {"summary": "This method failed its comparison with measurements on such contacts. Against published barriers of 12 compound contacts on Si and Ge, half of them sputtered nitrides and most with one reading, it was 0.30 eV off (root mean square). The difference between two contacts was 0.36 eV off, which is worse than the 0.26 eV of predicting none, and had the right sign in only 7 of 18 pairs that differ by 0.2 eV or more. Three of the nitrides, including the worst miss, had an amorphous layer at the interface, which the calculation lacks, but it fails without them too. SiGe and interface energies are unchecked. So these values are this method's, and aren't known to be a real contact's.", "properties": {}}, "notes": ["every interface is clean and at 0 K; the search lets the outer 3 to 4 Å of each crystal mix, which for a reactive metal can take up most or all of the contact, as that may be only 11 Å thick", "the search is short and can miss the lowest arrangement, and the barriers have no image lowering or band bending", "the k-mesh is shifted to leave out the zone's centre, so states at a band's very edge aren't sampled; a negative barrier means that the Fermi level lies in the band, and its size is rough", "VASP supplied the band edges' small steps from the k-mesh to the true extrema, and the spin–orbit shift", "SiGe is an ordered crystal, which stands for the alloy with equal parts"], "electron_barrier_eV": 0.55, "hole_barrier_eV": 0.48, "hse06_band_gap_eV": 1.03, "interface_energy_J_per_m2": 1.24, "interface_energy_with_no_reservoir_J_per_m2": 1.52, "values_are": "means over the cells", "cells_without_a_result": 0, "barrier_standard_error_eV": 0.17, "barrier_standard_error_is": "from these cells' scatter", "chemical_potentials_against_the_elements_eV": {"Si": 0.01, "Ge": 0.01, "Ta": -0.55, "C": -1.11}, "cells": [{"contact_face": "(0001)", "contact_strains_percent": [2.9, 0.8], "area_angstrom2": 87.0, "formula": "C30Ge61Si60Ta61", "electron_barrier_eV": 0.39, "hole_barrier_eV": 0.65, "interface_energy_J_per_m2": 1.02, "rough_electron_barriers_at_the_semiconductors_upper_and_lower_faces_from_the_field_in_its_middle_eV": [0.5, 0.27], "k_mesh": [6, 2, 1], "largest_force_eV_per_angstrom": 0.099, "relaxation_settled": true, "thickest_mixed_layer_angstrom": 0.3, "contact_atoms": 91, "contact_atoms_over_3.6_angstrom_from_the_semiconductors": 58, "structure_from_the_learned_potential": {"lattice_angstrom": [[0.0, 5.545, 0.0], [-15.682, 0.0, 0.0], [6.214, 1.532, 44.071]], "species": ["Ta", "Ta", "Ta", "Ta", "Ta", "Ta", "Ta", "Ta", "Ta", "Ta", "C", "C", "C", "C", "C", "C", "C", "C", "C", "C", "Ta", "Ta", "Ta", "Ta", "Ta", "Ta", "Ta", "Ta", "Ta", "Ta", "Si", "Si", "Ge", "Ge", "Si", "Si", "Ge", "Ge", "Ge", "Ta", "Si", "Ge", "Ge", "Si", "Si", "Ge", "Ge", "Si", "Ge", "Si", "Si", "Ge", "Ge", "Si", "Si", "Ge", "Si", "Ge", "Ge", "Si", "Si", "Ge", "Si", "Ge", "Si", "Si", "Si", "Si", "Ge", "Ge", "Ge", "Ge", "Si", "Si", "Si", "Si", "Ge", "Ge", "Ge", "Ge", "Si", "Si", "Si", "Si", "Ge", "Ge", "Ge", "Ge", "Si", "Si", "Si", "Si", "Ge", "Ge", "Ge", "Ge", "Si", "Si", "Si", "Si", "Ge", "Ge", "Ge", "Ge", "Si", "Si", "Si", "Si", "Ge", "Ge", "Ge", "Ge", "Si", "Si", "Si", "Si", "Ge", "Ge", "Ge", "Ge", "Si", "Ge", "Ge", "Ge", "Si", "Si", "Ge", "Si", "Ge", "Si", "Ge", "Si", "Ge", "Si", "Ge", "Si", "Si", "Si", "Ge", "Ge", "Ge", "Si", "Si", "Ge", "Ge", "Ge", "Si", "Si", "Ge", "Si", "Ge", "Si", "Ta", "Ta", "Ta", "Ta", "Ta", "Ta", "Ta", "Ta", "Ta", "Ta", "C", "C", "C", "C", "C", "C", "C", "C", "C", "C", "Ta", "Ta", "Ta", "Ta", "Ta", "Ta", "Ta", "Ta", "Ta", "Ta", "Ta", "Ta", "Ta", "Ta", "Ta", "Ta", "Ta", "Ta", "Ta", "Ta", "C", "C", "C", "C", "C", "C", "C", "C", "C", "C", "Ta", "Ta", "Ta", "Ta", "Ta", "Ta", "Ta", "Ta", "Ta", "Ta"], "cartesian_positions_angstrom": [[-1.964, 4.609, -18.457], [-3.556, 1.864, -18.452], [-0.37, 1.864, -18.439], [-5.127, 4.641, -18.409], [-14.484, 4.648, -18.392], [-6.693, 1.896, -18.367], [-12.919, 1.901, -18.35], [-8.248, 4.667, -18.327], [-11.361, 4.67, -18.317], [-9.807, 1.895, -18.309], [-1.967, 2.76, -17.249], [-3.538, 5.531, -17.244], [-0.391, 5.535, -17.23], [-5.104, 2.81, -17.178], [-14.507, 2.818, -17.161], [-6.663, 0.038, -17.136], [-12.944, 0.044, -17.122], [-8.216, 2.836, -17.09], [-11.39, 2.842, -17.079], [-9.801, 0.055, -17.063], [-1.968, 0.884, -16.081], [-5.052, 0.956, -15.994], [-0.456, 3.683, -15.974], [-14.55, 0.97, -15.968], [-3.481, 3.68, -15.971], [-8.177, 1.001, -15.875], [-11.425, 1.003, -15.866], [-9.797, 3.73, -15.86], [-6.609, 3.767, -15.86], [-12.997, 3.777, -15.851], [-4.838, 4.763, -14.014], [-14.862, 4.795, -14.008], [-13.192, 1.93, -13.904], [-6.36, 1.895, -13.902], [-11.168, 4.846, -13.891], [-8.436, 4.855, -13.891], [-0.57, 1.608, -13.851], [-3.35, 1.637, -13.838], [-9.795, 1.599, -13.778], [-2.018, 4.633, -13.721], [-1.892, 2.672, -12.032], [-4.027, 4.228, -11.782], [-15.547, 4.213, -11.771], [-13.624, 2.738, -11.737], [-5.944, 2.75, -11.743], [-7.912, 4.095, -11.679], [-11.671, 4.1, -11.672], [-9.794, 2.637, -11.622], [-1.957, 1.427, -9.939], [-15.646, 0.061, -9.85], [-3.955, 0.067, -9.852], [-13.663, 1.371, -9.781], [-5.933, 1.378, -9.788], [-7.855, 5.503, -9.764], [-11.738, 5.504, -9.757], [-9.795, 1.305, -9.685], [-1.957, 2.789, -7.93], [-3.909, 4.188, -7.894], [-0.002, 4.186, -7.891], [-13.731, 2.776, -7.836], [-5.865, 2.777, -7.838], [-7.83, 4.134, -7.807], [-9.796, 2.762, -7.793], [-11.761, 4.13, -7.805], [-11.771, 0.003, -5.872], [-7.828, 0.004, -5.872], [-3.903, -0.004, -5.899], [-0.016, -0.003, -5.898], [-13.738, 1.383, -5.88], [-9.798, 1.37, -5.856], [-5.859, 1.384, -5.881], [-1.958, 1.41, -5.925], [-9.802, 2.772, -3.921], [-5.881, 2.772, -3.921], [-1.96, 2.772, -3.921], [-13.722, 2.772, -3.921], [-11.762, 4.158, -3.921], [-7.841, 4.158, -3.921], [-3.921, 4.158, -3.921], [0.0, 4.158, -3.921], [-7.841, 0.0, -1.96], [-3.921, 0.0, -1.96], [0.0, 0.0, -1.96], [-11.762, 0.0, -1.96], [-9.802, 1.386, -1.96], [-5.881, 1.386, -1.96], [-1.96, 1.386, -1.96], [-13.722, 1.386, -1.96], [-5.881, 2.772, 0.0], [-1.96, 2.772, 0.0], [-13.722, 2.772, 0.0], [-9.802, 2.772, 0.0], [-7.841, 4.158, 0.0], [-3.921, 4.158, 0.0], [0.0, 4.158, 0.0], [-11.762, 4.158, 0.0], [-3.921, 0.0, 1.96], [0.0, 0.0, 1.96], [-11.762, 0.0, 1.96], [-7.841, 0.0, 1.96], [-5.881, 1.386, 1.96], [-1.96, 1.386, 1.96], [-13.722, 1.386, 1.96], [-9.802, 1.386, 1.96], [-1.96, 2.772, 3.921], [-13.722, 2.772, 3.921], [-9.802, 2.772, 3.921], [-5.881, 2.772, 3.921], [-3.921, 4.158, 3.921], [0.0, 4.158, 3.921], [-11.762, 4.158, 3.921], [-7.841, 4.158, 3.921], [0.002, 0.006, 5.881], [-11.763, -0.011, 5.894], [-7.847, -0.006, 5.892], [-3.927, 0.006, 5.877], [-1.961, 1.392, 5.884], [-13.721, 1.383, 5.886], [-9.803, 1.382, 5.88], [-5.885, 1.386, 5.888], [-1.96, 2.823, 7.818], [-11.774, 4.125, 7.852], [-7.838, 4.141, 7.856], [-3.933, 4.182, 7.847], [-5.89, 2.769, 7.856], [-9.803, 2.741, 7.856], [-15.674, 4.182, 7.855], [-13.73, 2.755, 7.861], [-9.806, 1.224, 9.73], [-3.919, 0.11, 9.753], [-1.962, 1.471, 9.782], [-0.021, 0.065, 9.798], [-13.723, 1.372, 9.84], [-11.784, 5.457, 9.846], [-5.897, 1.409, 9.844], [-7.826, 5.467, 9.862], [-1.992, 2.957, 11.674], [-9.811, 2.478, 11.706], [-3.911, 4.388, 11.726], [-11.715, 3.956, 11.732], [-7.905, 3.96, 11.758], [-5.79, 2.872, 11.77], [-13.798, 2.804, 11.78], [-0.024, 4.305, 11.787], [-9.829, 1.319, 13.83], [-2.263, 2.165, 13.849], [-3.783, 5.47, 13.918], [-11.139, 4.63, 13.938], [-5.318, 2.121, 13.946], [-8.518, 4.64, 13.954], [-13.904, 1.929, 13.955], [-0.209, 5.288, 13.978], [-1.999, 0.552, 15.861], [-3.635, 3.405, 15.875], [-0.43, 3.383, 15.878], [-9.854, 3.389, 15.903], [-6.782, 3.422, 15.948], [-11.453, 0.678, 15.954], [-12.931, 3.439, 15.949], [-8.292, 0.666, 15.994], [-14.55, 0.588, 16.002], [-5.189, 0.592, 16.021], [-2.015, 4.271, 17.093], [-3.598, 1.53, 17.112], [-0.446, 1.524, 17.107], [-14.557, 4.277, 17.144], [-5.181, 4.283, 17.166], [-6.73, 1.588, 17.196], [-12.999, 1.593, 17.193], [-11.408, 4.356, 17.204], [-8.307, 4.349, 17.215], [-9.865, 1.55, 17.216], [-2.025, 2.434, 18.326], [-3.566, 5.214, 18.359], [-0.468, 5.214, 18.356], [-5.147, 2.468, 18.395], [-14.58, 2.466, 18.378], [-13.01, 5.253, 18.395], [-9.867, 5.256, 18.406], [-6.716, 5.25, 18.413], [-11.427, 2.492, 18.405], [-8.295, 2.494, 18.415], [-0.472, 3.4, 20.796], [-14.586, 0.63, 20.796], [-3.593, 3.399, 20.814], [-2.034, 0.625, 20.801], [-6.714, 3.406, 20.825], [-5.15, 0.63, 20.824], [-9.855, 3.402, 20.815], [-8.279, 0.634, 20.822], [-13.01, 3.404, 20.798], [-11.434, 0.632, 20.804], [-2.031, 4.324, 22.044], [-0.471, 1.552, 22.031], [-5.148, 4.326, 22.06], [-3.588, 1.552, 22.056], [-8.282, 4.328, 22.045], [-6.712, 1.555, 22.055], [-11.436, 4.326, 22.022], [-9.858, 1.555, 22.032], [-14.587, 4.324, 22.02], [-13.013, 1.554, 22.018], [-0.464, 5.247, 23.264], [-14.581, 2.475, 23.248], [-3.586, 5.247, 23.297], [-2.025, 2.475, 23.285], [-6.717, 5.248, 23.284], [-5.15, 2.476, 23.297], [-9.862, 5.247, 23.245], [-8.289, 2.477, 23.266], [-13.012, 5.246, 23.234], [-11.438, 2.475, 23.236]]}, "structure_relaxed_in_r2scan": {"lattice_angstrom": [[0.0, 5.545, 0.0], [-15.682, 0.0, 0.0], [6.261, 1.635, 44.121]], "species": ["Ta", "Ta", "Ta", "Ta", "Ta", "Ta", "Ta", "Ta", "Ta", "Ta", "C", "C", "C", "C", "C", "C", "C", "C", "C", "C", "Ta", "Ta", "Ta", "Ta", "Ta", "Ta", "Ta", "Ta", "Ta", "Ta", "Si", "Si", "Ge", "Ge", "Si", "Si", "Ge", "Ge", "Ge", "Ta", "Si", "Ge", "Ge", "Si", "Si", "Ge", "Ge", "Si", "Ge", "Si", "Si", "Ge", "Ge", "Si", "Si", "Ge", "Si", "Ge", "Ge", "Si", "Si", "Ge", "Si", "Ge", "Si", "Si", "Si", "Si", "Ge", "Ge", "Ge", "Ge", "Si", "Si", "Si", "Si", "Ge", "Ge", "Ge", "Ge", "Si", "Si", "Si", "Si", "Ge", "Ge", "Ge", "Ge", "Si", "Si", "Si", "Si", "Ge", "Ge", "Ge", "Ge", "Si", "Si", "Si", "Si", "Ge", "Ge", "Ge", "Ge", "Si", "Si", "Si", "Si", "Ge", "Ge", "Ge", "Ge", "Si", "Si", "Si", "Si", "Ge", "Ge", "Ge", "Ge", "Si", "Ge", "Ge", "Ge", "Si", "Si", "Ge", "Si", "Ge", "Si", "Ge", "Si", "Ge", "Si", "Ge", "Si", "Si", "Si", "Ge", "Ge", "Ge", "Si", "Si", "Ge", "Ge", "Ge", "Si", "Si", "Ge", "Si", "Ge", "Si", "Ta", "Ta", "Ta", "Ta", "Ta", "Ta", "Ta", "Ta", "Ta", "Ta", "C", "C", "C", "C", "C", "C", "C", "C", "C", "C", "Ta", "Ta", "Ta", "Ta", "Ta", "Ta", "Ta", "Ta", "Ta", "Ta", "Ta", "Ta", "Ta", "Ta", "Ta", "Ta", "Ta", "Ta", "Ta", "Ta", "C", "C", "C", "C", "C", "C", "C", "C", "C", "C", "Ta", "Ta", "Ta", "Ta", "Ta", "Ta", "Ta", "Ta", "Ta", "Ta"], "cartesian_positions_angstrom": [[-1.957, 4.538, -18.407], [-3.539, 1.788, -18.409], [-0.376, 1.788, -18.408], [-5.11, 4.574, -18.381], [-14.487, 4.572, -18.378], [-6.676, 1.837, -18.338], [-12.92, 1.833, -18.333], [-8.236, 4.612, -18.304], [-11.36, 4.61, -18.304], [-9.797, 1.84, -18.292], [-1.958, 2.686, -17.218], [-3.532, 5.467, -17.202], [-0.382, 5.466, -17.201], [-5.091, 2.737, -17.15], [-14.503, 2.735, -17.146], [-6.651, -0.018, -17.119], [-12.948, -0.022, -17.118], [-8.213, 2.786, -17.08], [-11.381, 2.783, -17.079], [-9.796, -0.008, -17.072], [-1.957, 0.815, -16.031], [-5.052, 0.869, -15.946], [-0.445, 3.613, -15.944], [-14.545, 0.866, -15.947], [-3.469, 3.614, -15.946], [-8.183, 0.95, -15.859], [-11.408, 0.943, -15.86], [-9.798, 3.693, -15.843], [-6.604, 3.709, -15.843], [-12.99, 3.705, -15.842], [-4.866, 4.682, -14.001], [-14.727, 4.684, -14.0], [-13.247, 1.895, -13.896], [-6.372, 1.899, -13.9], [-11.215, 4.795, -13.899], [-8.381, 4.797, -13.897], [-0.579, 1.549, -13.824], [-3.346, 1.537, -13.825], [-9.803, 1.546, -13.77], [-1.956, 4.55, -13.714], [-1.969, 2.621, -12.01], [-4.03, 4.216, -11.782], [-15.575, 4.218, -11.785], [-13.654, 2.727, -11.709], [-5.951, 2.725, -11.713], [-7.91, 4.102, -11.657], [-11.693, 4.1, -11.659], [-9.8, 2.649, -11.624], [-1.96, 1.409, -9.901], [-15.646, 0.044, -9.836], [-3.958, 0.044, -9.835], [-13.673, 1.366, -9.763], [-5.93, 1.367, -9.764], [-7.863, 5.51, -9.74], [-11.739, 5.509, -9.742], [-9.801, 1.319, -9.687], [-1.96, 2.782, -7.904], [-3.917, 4.173, -7.88], [-0.006, 4.174, -7.88], [-13.728, 2.776, -7.828], [-5.878, 2.776, -7.83], [-7.839, 4.136, -7.796], [-9.803, 2.766, -7.79], [-11.766, 4.136, -7.797], [-11.77, 0.005, -5.865], [-7.834, 0.005, -5.865], [-3.912, -0.007, -5.894], [-0.011, -0.006, -5.894], [-13.738, 1.384, -5.877], [-9.802, 1.373, -5.856], [-5.867, 1.384, -5.878], [-1.961, 1.398, -5.915], [-9.802, 2.772, -3.921], [-5.881, 2.772, -3.921], [-1.96, 2.772, -3.921], [-13.722, 2.772, -3.921], [-11.762, 4.158, -3.921], [-7.841, 4.158, -3.921], [-3.921, 4.158, -3.921], [0.0, 4.158, -3.921], [-7.841, 0.0, -1.96], [-3.921, 0.0, -1.96], [0.0, 0.0, -1.96], [-11.762, 0.0, -1.96], [-9.802, 1.386, -1.96], [-5.881, 1.386, -1.96], [-1.96, 1.386, -1.96], [-13.722, 1.386, -1.96], [-5.881, 2.772, 0.0], [-1.96, 2.772, 0.0], [-13.722, 2.772, 0.0], [-9.802, 2.772, 0.0], [-7.841, 4.158, 0.0], [-3.921, 4.158, 0.0], [0.0, 4.158, 0.0], [-11.762, 4.158, 0.0], [-3.921, 0.0, 1.96], [0.0, 0.0, 1.96], [-11.762, 0.0, 1.96], [-7.841, 0.0, 1.96], [-5.881, 1.386, 1.96], [-1.96, 1.386, 1.96], [-13.722, 1.386, 1.96], [-9.802, 1.386, 1.96], [-1.96, 2.772, 3.921], [-13.722, 2.772, 3.921], [-9.802, 2.772, 3.921], [-5.881, 2.772, 3.921], [-3.921, 4.158, 3.921], [0.0, 4.158, 3.921], [-11.762, 4.158, 3.921], [-7.841, 4.158, 3.921], [0.003, 0.002, 5.878], [-11.761, -0.006, 5.89], [-7.845, -0.008, 5.892], [-3.926, -0.0, 5.88], [-1.962, 1.389, 5.881], [-13.722, 1.383, 5.88], [-9.803, 1.384, 5.877], [-5.883, 1.382, 5.88], [-1.966, 2.812, 7.82], [-11.777, 4.134, 7.844], [-7.833, 4.128, 7.843], [-3.937, 4.17, 7.844], [-5.888, 2.75, 7.853], [-9.806, 2.748, 7.852], [-15.677, 4.169, 7.84], [-13.723, 2.757, 7.848], [-9.802, 1.25, 9.736], [-3.91, 0.076, 9.762], [-1.965, 1.457, 9.777], [-0.02, 0.079, 9.755], [-13.725, 1.392, 9.83], [-11.776, 5.481, 9.828], [-5.892, 1.379, 9.831], [-7.835, 5.471, 9.827], [-1.961, 2.924, 11.671], [-9.804, 2.519, 11.709], [-3.898, 4.32, 11.732], [-11.718, 3.99, 11.733], [-7.888, 3.986, 11.736], [-5.79, 2.829, 11.746], [-13.825, 2.848, 11.75], [-0.04, 4.34, 11.736], [-9.805, 1.307, 13.864], [-1.925, 2.279, 13.952], [-3.817, 5.099, 14.02], [-11.187, 4.607, 13.974], [-5.594, 2.141, 14.001], [-8.416, 4.608, 13.978], [-14.009, 2.135, 13.998], [-0.182, 5.172, 14.012], [-1.962, 0.548, 15.91], [-3.556, 3.356, 15.934], [-0.375, 3.372, 15.931], [-9.805, 3.413, 15.952], [-6.736, 3.404, 15.988], [-11.354, 0.643, 16.028], [-12.87, 3.408, 15.978], [-8.255, 0.636, 16.035], [-14.487, 0.578, 16.003], [-5.123, 0.574, 16.006], [-1.968, 4.261, 17.162], [-3.54, 1.496, 17.175], [-0.389, 1.503, 17.169], [-14.498, 4.279, 17.198], [-5.11, 4.269, 17.207], [-6.679, 1.554, 17.239], [-12.933, 1.56, 17.23], [-11.345, 4.355, 17.262], [-8.261, 4.351, 17.267], [-9.806, 1.56, 17.278], [-1.965, 2.424, 18.395], [-3.521, 5.2, 18.417], [-0.41, 5.203, 18.413], [-5.094, 2.455, 18.444], [-14.519, 2.46, 18.431], [-12.948, 5.245, 18.446], [-9.806, 5.252, 18.484], [-6.66, 5.237, 18.46], [-11.377, 2.491, 18.45], [-8.234, 2.488, 18.458], [-0.415, 3.413, 20.858], [-14.531, 0.641, 20.861], [-3.53, 3.411, 20.872], [-1.974, 0.639, 20.869], [-6.657, 3.412, 20.879], [-5.089, 0.638, 20.882], [-9.803, 3.416, 20.878], [-8.226, 0.646, 20.88], [-12.958, 3.413, 20.862], [-11.381, 0.644, 20.868], [-1.974, 4.344, 22.112], [-0.412, 1.569, 22.1], [-5.092, 4.343, 22.12], [-3.532, 1.567, 22.123], [-8.227, 4.344, 22.11], [-6.655, 1.569, 22.114], [-11.381, 4.347, 22.094], [-9.803, 1.574, 22.103], [-14.529, 4.342, 22.094], [-12.959, 1.573, 22.093], [-0.409, 5.275, 23.343], [-14.532, 2.503, 23.326], [-3.531, 5.273, 23.369], [-1.967, 2.504, 23.358], [-6.66, 5.275, 23.353], [-5.096, 2.503, 23.362], [-9.801, 5.273, 23.321], [-8.226, 2.503, 23.338], [-12.959, 5.274, 23.316], [-11.381, 2.502, 23.319]]}}, {"contact_face": "(10-11)", "contact_strains_percent": [0.8, -1.5], "area_angstrom2": 87.0, "formula": "C25Ge57Si59Ta60", "electron_barrier_eV": 0.72, "hole_barrier_eV": 0.32, "interface_energy_J_per_m2": 1.46, "k_mesh": [4, 4, 1], "largest_force_eV_per_angstrom": 0.105, "relaxation_settled": true, "thickest_mixed_layer_angstrom": 0.0, "contact_atoms": 85, "contact_atoms_over_3.6_angstrom_from_the_semiconductors": 58, "structure_from_the_learned_potential": {"lattice_angstrom": [[7.841, 5.545, 0.0], [-7.841, 5.545, 0.0], [2.849, 1.069, 41.515]], "species": ["Ta", "Ta", "Ta", "Ta", "Ta", "Ta", "Ta", "Ta", "Ta", "Ta", "C", "C", "C", "C", "C", "Ta", "Ta", "Ta", "Ta", "Ta", "Ta", "Ta", "Ta", "Ta", "Ta", "Si", "Ge", "Ge", "Ge", "Ge", "Si", "Si", "Si", "Si", "Ge", "Si", "Si", "Si", "Ge", "Ge", "Si", "Ge", "Ge", "Ge", "Ge", "Ge", "Ge", "Si", "Si", "Si", "Si", "Si", "Si", "Si", "Ge", "Ge", "Si", "Ge", "Ge", "Si", "Si", "Si", "Si", "Ge", "Ge", "Ge", "Ge", "Si", "Si", "Si", "Si", "Ge", "Ge", "Ge", "Ge", "Si", "Si", "Si", "Si", "Ge", "Ge", "Ge", "Ge", "Si", "Si", "Si", "Si", "Ge", "Ge", "Ge", "Ge", "Si", "Si", "Si", "Si", "Ge", "Ge", "Ge", "Ge", "Si", "Si", "Si", "Si", "Ge", "Ge", "Ge", "Ge", "Si", "Si", "Si", "Si", "Ge", "Ge", "Ge", "Ge", "Ge", "Ge", "Ge", "Si", "Si", "Si", "Si", "Ge", "Si", "Si", "Ge", "Ge", "Si", "Ge", "Ge", "Si", "Ge", "Ge", "Ge", "Ge", "Si", "Si", "Si", "Si", "Si", "Si", "Ta", "Ta", "Ta", "Ta", "Ta", "Ta", "Ta", "Ta", "Ta", "Ta", "C", "C", "C", "C", "C", "Ta", "Ta", "Ta", "Ta", "Ta", "Ta", "Ta", "Ta", "Ta", "Ta", "C", "C", "C", "C", "C", "Ta", "Ta", "Ta", "Ta", "Ta", "Ta", "Ta", "Ta", "Ta", "Ta", "C", "C", "C", "C", "C", "Ta", "Ta", "Ta", "Ta", "Ta", "Ta", "Ta", "Ta", "Ta", "Ta", "C", "C", "C", "C", "C"], "cartesian_positions_angstrom": [[5.899, 4.712, -18.398], [2.763, 4.713, -18.374], [1.19, 10.257, -18.372], [-3.522, 4.718, -18.348], [-0.371, 4.718, -18.347], [-3.51, 7.629, -18.008], [-0.379, 7.628, -18.009], [1.2, 2.093, -17.996], [2.75, 7.635, -17.994], [-1.945, 2.101, -17.994], [4.338, 4.072, -17.019], [-0.382, 9.618, -17.019], [1.216, 4.051, -16.986], [-5.101, 4.047, -16.982], [-1.942, 4.047, -16.973], [4.367, 6.004, -15.976], [-0.409, 0.464, -15.963], [-1.943, 5.952, -15.91], [1.257, 5.947, -15.899], [-5.142, 5.946, -15.891], [-1.941, 8.873, -15.753], [1.142, 8.871, -15.708], [2.807, 3.318, -15.707], [-3.532, 3.338, -15.704], [-0.342, 3.337, -15.698], [1.296, 1.914, -14.095], [-1.938, 1.991, -14.01], [2.651, 7.481, -14.01], [-3.39, 7.473, -13.976], [-0.509, 7.478, -13.972], [3.09, 5.119, -13.875], [-6.932, 5.144, -13.876], [-0.295, 5.134, -13.86], [-3.597, 5.131, -13.855], [5.892, 5.104, -13.822], [-1.947, 8.363, -11.986], [1.794, 2.683, -11.846], [2.133, 8.273, -11.763], [0.177, 9.692, -11.749], [3.754, 4.11, -11.743], [-1.95, 2.734, -11.708], [-0.056, 4.175, -11.669], [-3.829, 4.191, -11.652], [-1.946, 7.02, -9.9], [1.934, 1.386, -9.829], [5.885, 6.843, -9.809], [2.0, 6.918, -9.799], [3.899, 5.497, -9.796], [0.032, 11.054, -9.789], [-0.013, 5.613, -9.79], [-3.891, 5.63, -9.782], [-1.96, 2.759, -7.875], [-1.953, 8.314, -7.872], [1.947, 2.78, -7.864], [-3.901, 4.182, -7.852], [-0.01, 4.175, -7.855], [1.983, 8.327, -7.85], [0.011, 9.688, -7.829], [3.924, 4.14, -7.832], [-3.917, 5.551, -5.879], [0.0, 0.001, -5.88], [0.001, 5.547, -5.882], [3.925, 5.543, -5.882], [1.969, 6.933, -5.887], [-1.955, 6.936, -5.894], [5.883, 6.937, -5.89], [-5.883, 6.937, -5.893], [-1.96, 8.317, -3.921], [1.96, 2.772, -3.921], [1.96, 8.317, -3.921], [-1.96, 2.772, -3.921], [-3.921, 4.158, -3.921], [0.0, 9.703, -3.921], [0.0, 4.158, -3.921], [3.921, 4.158, -3.921], [0.0, 0.0, -1.96], [3.921, 5.545, -1.96], [-3.921, 5.545, -1.96], [0.0, 5.545, -1.96], [-1.96, 6.931, -1.96], [-5.881, 6.931, -1.96], [1.96, 6.931, -1.96], [5.881, 6.931, -1.96], [1.96, 2.772, 0.0], [-1.96, 2.772, 0.0], [-1.96, 8.317, 0.0], [1.96, 8.317, 0.0], [0.0, 9.703, 0.0], [3.921, 4.158, 0.0], [-3.921, 4.158, 0.0], [0.0, 4.158, 0.0], [3.921, 5.545, 1.96], [0.0, 5.545, 1.96], [-7.841, 5.545, 1.96], [-3.921, 5.545, 1.96], [-5.881, 6.931, 1.96], [5.881, 6.931, 1.96], [-1.96, 6.931, 1.96], [1.96, 6.931, 1.96], [-1.96, 2.772, 3.921], [1.96, 8.317, 3.921], [1.96, 2.772, 3.921], [-1.96, 8.317, 3.921], [3.921, 4.158, 3.921], [0.0, 4.158, 3.921], [0.0, 9.703, 3.921], [-3.921, 4.158, 3.921], [0.015, 5.552, 5.877], [-3.924, 5.542, 5.894], [3.926, 5.528, 5.888], [-0.018, 0.009, 5.871], [5.865, 6.955, 5.912], [1.982, 6.944, 5.902], [-5.887, 6.919, 5.879], [-1.955, 6.913, 5.874], [3.93, 4.052, 7.795], [-0.008, 9.662, 7.791], [0.012, 4.154, 7.823], [1.918, 2.738, 7.855], [-1.994, 2.837, 7.876], [2.003, 8.355, 7.87], [-1.924, 8.25, 7.862], [-3.927, 4.253, 7.917], [3.943, 5.5, 9.669], [7.717, 5.518, 9.704], [5.817, 6.965, 9.793], [2.052, 6.942, 9.795], [0.14, 5.488, 9.799], [1.793, 1.423, 9.861], [-1.818, 6.94, 9.901], [-3.97, 5.616, 9.956], [-2.303, 4.504, 11.784], [4.003, 4.438, 11.783], [-0.507, 10.016, 11.813], [-5.154, 4.48, 11.817], [0.67, 4.46, 11.867], [-0.879, 7.68, 12.114], [2.403, 7.677, 12.127], [1.043, 2.161, 12.139], [-2.218, 2.141, 12.155], [-3.775, 7.715, 12.315], [4.024, 6.268, 13.69], [0.843, 6.288, 13.692], [-0.632, 0.739, 13.7], [-5.349, 6.254, 13.738], [-2.247, 6.242, 13.761], [2.422, 3.676, 13.915], [0.94, 9.17, 13.922], [-2.218, 9.223, 13.934], [-0.706, 3.611, 13.941], [-3.784, 3.595, 13.969], [2.446, 5.57, 14.984], [5.612, 5.57, 14.987], [-6.93, 5.54, 15.009], [-0.674, 5.536, 15.027], [-3.804, 5.521, 15.041], [-2.234, 1.964, 15.999], [2.458, 7.51, 15.997], [0.906, 1.973, 16.002], [-3.807, 7.522, 16.004], [-0.676, 7.521, 16.006], [4.031, 4.89, 16.345], [-0.664, 10.432, 16.356], [0.898, 4.888, 16.364], [-5.375, 4.886, 16.388], [-2.234, 4.888, 16.4], [0.897, 6.832, 17.376], [-2.239, 6.837, 17.386], [4.035, 6.829, 17.369], [-0.665, 1.286, 17.374], [-5.371, 6.835, 17.384], [-0.666, 3.23, 18.381], [-3.804, 3.226, 18.38], [2.469, 3.236, 18.379], [-2.24, 8.781, 18.38], [0.898, 8.775, 18.379], [-0.665, 6.166, 18.765], [-3.805, 6.169, 18.768], [2.471, 6.162, 18.756], [5.605, 6.163, 18.755], [-6.942, 6.167, 18.762], [2.471, 8.103, 19.758], [-0.667, 8.107, 19.76], [-2.234, 2.561, 19.76], [0.902, 2.567, 19.762], [-3.803, 8.112, 19.762], [0.902, 4.512, 20.764], [-2.233, 4.508, 20.759], [4.036, 4.512, 20.759], [-0.669, 10.052, 20.749], [-5.369, 4.506, 20.748], [0.904, 7.436, 21.139], [-2.233, 7.441, 21.143], [4.039, 7.439, 21.14], [-0.667, 1.902, 21.139], [2.471, 1.903, 21.14], [-3.802, 3.837, 22.141], [0.904, 9.379, 22.132], [-0.668, 3.842, 22.152], [2.475, 3.843, 22.152], [-2.231, 9.383, 22.141]]}, "structure_relaxed_in_r2scan": {"lattice_angstrom": [[7.841, 5.545, 0.0], [-7.841, 5.545, 0.0], [2.877, 1.097, 41.553]], "species": ["Ta", "Ta", "Ta", "Ta", "Ta", "Ta", "Ta", "Ta", "Ta", "Ta", "C", "C", "C", "C", "C", "Ta", "Ta", "Ta", "Ta", "Ta", "Ta", "Ta", "Ta", "Ta", "Ta", "Si", "Ge", "Ge", "Ge", "Ge", "Si", "Si", "Si", "Si", "Ge", "Si", "Si", "Si", "Ge", "Ge", "Si", "Ge", "Ge", "Ge", "Ge", "Ge", "Ge", "Si", "Si", "Si", "Si", "Si", "Si", "Si", "Ge", "Ge", "Si", "Ge", "Ge", "Si", "Si", "Si", "Si", "Ge", "Ge", "Ge", "Ge", "Si", "Si", "Si", "Si", "Ge", "Ge", "Ge", "Ge", "Si", "Si", "Si", "Si", "Ge", "Ge", "Ge", "Ge", "Si", "Si", "Si", "Si", "Ge", "Ge", "Ge", "Ge", "Si", "Si", "Si", "Si", "Ge", "Ge", "Ge", "Ge", "Si", "Si", "Si", "Si", "Ge", "Ge", "Ge", "Ge", "Si", "Si", "Si", "Si", "Ge", "Ge", "Ge", "Ge", "Ge", "Ge", "Ge", "Si", "Si", "Si", "Si", "Ge", "Si", "Si", "Ge", "Ge", "Si", "Ge", "Ge", "Si", "Ge", "Ge", "Ge", "Ge", "Si", "Si", "Si", "Si", "Si", "Si", "Ta", "Ta", "Ta", "Ta", "Ta", "Ta", "Ta", "Ta", "Ta", "Ta", "C", "C", "C", "C", "C", "Ta", "Ta", "Ta", "Ta", "Ta", "Ta", "Ta", "Ta", "Ta", "Ta", "C", "C", "C", "C", "C", "Ta", "Ta", "Ta", "Ta", "Ta", "Ta", "Ta", "Ta", "Ta", "Ta", "C", "C", "C", "C", "C", "Ta", "Ta", "Ta", "Ta", "Ta", "Ta", "Ta", "Ta", "Ta", "Ta", "C", "C", "C", "C", "C"], "cartesian_positions_angstrom": [[5.894, 4.69, -18.401], [2.756, 4.684, -18.381], [1.186, 10.227, -18.378], [-3.529, 4.694, -18.366], [-0.376, 4.694, -18.365], [-3.516, 7.592, -18.021], [-0.386, 7.592, -18.021], [1.191, 2.066, -18.024], [2.752, 7.61, -18.02], [-1.948, 2.085, -18.028], [4.331, 4.045, -17.022], [-0.396, 9.588, -17.02], [1.205, 4.03, -16.996], [-5.105, 4.024, -16.99], [-1.946, 4.015, -17.0], [4.348, 6.002, -15.977], [-0.39, 0.459, -15.965], [-1.956, 5.887, -15.933], [1.253, 5.941, -15.922], [-5.157, 5.946, -15.917], [-1.956, 8.848, -15.752], [1.139, 8.857, -15.7], [2.785, 3.303, -15.696], [-3.526, 3.31, -15.707], [-0.353, 3.305, -15.7], [1.278, 1.944, -14.038], [-1.943, 1.978, -13.982], [2.648, 7.505, -13.966], [-3.409, 7.456, -14.022], [-0.507, 7.456, -14.027], [3.025, 5.103, -13.858], [-6.874, 5.129, -13.855], [-0.195, 5.112, -13.864], [-3.739, 5.109, -13.855], [5.897, 5.073, -13.874], [-1.95, 8.395, -11.994], [1.82, 2.689, -11.788], [2.107, 8.275, -11.701], [0.174, 9.716, -11.73], [3.754, 4.143, -11.726], [-1.95, 2.771, -11.685], [-0.036, 4.191, -11.651], [-3.858, 4.2, -11.633], [-1.951, 7.05, -9.9], [1.928, 1.38, -9.791], [5.884, 6.871, -9.795], [1.998, 6.91, -9.759], [3.914, 5.511, -9.763], [0.017, 11.064, -9.758], [-0.02, 5.626, -9.766], [-3.891, 5.642, -9.76], [-1.959, 2.771, -7.856], [-1.954, 8.318, -7.857], [1.95, 2.793, -7.848], [-3.904, 4.185, -7.843], [-0.011, 4.18, -7.844], [1.978, 8.339, -7.833], [0.001, 9.69, -7.81], [3.929, 4.143, -7.813], [-3.917, 5.551, -5.874], [0.002, 0.007, -5.873], [-0.0, 5.549, -5.876], [3.924, 5.548, -5.874], [1.966, 6.935, -5.882], [-1.958, 6.934, -5.89], [5.882, 6.937, -5.885], [-5.882, 6.938, -5.889], [-1.96, 8.317, -3.921], [1.96, 2.772, -3.921], [1.96, 8.317, -3.921], [-1.96, 2.772, -3.921], [-3.921, 4.158, -3.921], [0.0, 9.703, -3.921], [0.0, 4.158, -3.921], [3.921, 4.158, -3.921], [0.0, 0.0, -1.96], [3.921, 5.545, -1.96], [-3.921, 5.545, -1.96], [0.0, 5.545, -1.96], [-1.96, 6.931, -1.96], [-5.881, 6.931, -1.96], [1.96, 6.931, -1.96], [5.881, 6.931, -1.96], [1.96, 2.772, 0.0], [-1.96, 2.772, 0.0], [-1.96, 8.317, 0.0], [1.96, 8.317, 0.0], [0.0, 9.703, 0.0], [3.921, 4.158, 0.0], [-3.921, 4.158, 0.0], [0.0, 4.158, 0.0], [3.921, 5.545, 1.96], [0.0, 5.545, 1.96], [-7.841, 5.545, 1.96], [-3.921, 5.545, 1.96], [-5.881, 6.931, 1.96], [5.881, 6.931, 1.96], [-1.96, 6.931, 1.96], [1.96, 6.931, 1.96], [-1.96, 2.772, 3.921], [1.96, 8.317, 3.921], [1.96, 2.772, 3.921], [-1.96, 8.317, 3.921], [3.921, 4.158, 3.921], [0.0, 4.158, 3.921], [0.0, 9.703, 3.921], [-3.921, 4.158, 3.921], [-0.014, 5.562, 5.863], [-3.938, 5.555, 5.866], [3.911, 5.527, 5.883], [-0.026, 0.003, 5.867], [5.855, 6.943, 5.901], [1.959, 6.929, 5.887], [-5.904, 6.918, 5.872], [-1.977, 6.92, 5.867], [3.906, 4.057, 7.79], [-0.033, 9.646, 7.774], [-0.027, 4.171, 7.8], [1.882, 2.768, 7.818], [-2.01, 2.834, 7.848], [1.974, 8.344, 7.834], [-1.959, 8.243, 7.856], [-3.956, 4.231, 7.855], [3.912, 5.513, 9.652], [7.698, 5.51, 9.67], [5.806, 6.959, 9.76], [2.006, 6.945, 9.766], [0.099, 5.469, 9.797], [1.76, 1.436, 9.802], [-1.92, 6.901, 9.906], [-4.082, 5.61, 9.836], [-2.14, 4.476, 11.89], [3.982, 4.447, 11.789], [-0.448, 10.014, 11.803], [-5.033, 4.504, 11.83], [0.679, 4.485, 11.887], [-0.837, 7.657, 12.077], [2.449, 7.658, 12.077], [1.054, 2.135, 12.094], [-2.178, 2.105, 12.118], [-3.735, 7.726, 12.288], [4.065, 6.301, 13.71], [0.885, 6.324, 13.709], [-0.602, 0.752, 13.715], [-5.324, 6.29, 13.739], [-2.205, 6.272, 13.76], [2.464, 3.69, 13.946], [0.988, 9.166, 13.92], [-2.184, 9.25, 13.961], [-0.627, 3.588, 13.993], [-3.749, 3.589, 14.014], [2.486, 5.586, 15.01], [5.645, 5.586, 15.02], [-6.896, 5.555, 15.023], [-0.644, 5.55, 15.042], [-3.768, 5.542, 15.043], [-2.203, 1.963, 16.049], [2.495, 7.521, 16.044], [0.936, 1.986, 16.046], [-3.773, 7.543, 16.039], [-0.644, 7.539, 16.043], [4.067, 4.901, 16.379], [-0.626, 10.445, 16.381], [0.935, 4.909, 16.394], [-5.345, 4.905, 16.403], [-2.2, 4.902, 16.419], [0.927, 6.844, 17.411], [-2.208, 6.847, 17.412], [4.066, 6.839, 17.412], [-0.635, 1.293, 17.413], [-5.34, 6.845, 17.41], [-0.638, 3.244, 18.405], [-3.777, 3.24, 18.408], [2.499, 3.248, 18.402], [-2.208, 8.792, 18.403], [0.928, 8.79, 18.404], [-0.639, 6.177, 18.792], [-3.775, 6.178, 18.789], [2.498, 6.173, 18.789], [5.635, 6.17, 18.79], [-6.91, 6.175, 18.791], [2.496, 8.115, 19.786], [-0.64, 8.116, 19.786], [-2.208, 2.57, 19.784], [0.929, 2.574, 19.787], [-3.775, 8.118, 19.784], [0.927, 4.519, 20.779], [-2.211, 4.514, 20.781], [4.065, 4.515, 20.782], [-0.64, 10.056, 20.781], [-5.345, 4.511, 20.779], [0.928, 7.44, 21.167], [-2.208, 7.442, 21.166], [4.064, 7.441, 21.166], [-0.642, 1.904, 21.164], [2.498, 1.904, 21.163], [-3.779, 3.844, 22.163], [0.927, 9.385, 22.16], [-0.643, 3.854, 22.16], [2.498, 3.853, 22.16], [-2.207, 9.39, 22.162]]}}], "notes_on_the_results": {"notes": ["the search could add or remove atoms at the chemical potentials given, as if from a reservoir, and the interface energy includes what that gained; had the two crystals been their only source, with pure elements left over, the same cells would give 1.52 J/m², or less if those elements reacted in turn"]}, "run_times": ["structure search with the learned potential PET-MAD, 7 runs (148 to 212 atoms): 749 to 1,024 s each on 16 vCPUs (AMD EPYC).", "r²SCAN relaxation in our DFT code, 2 runs (201 to 212 atoms): 1,086 to 1,430 s each on 16 vCPUs (AMD EPYC, Intel Xeon).", "r²SCAN single point in our DFT code (212 atoms): 537 s on 60 vCPUs (AMD EPYC).", "r²SCAN single point in our DFT code (201 atoms): 266 s on 60 vCPUs (AMD EPYC)."]}